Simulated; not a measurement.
{"formula": "CaCo2As2", "space_group": "P4/nmm", "property": "orbital make-up of the electronic states", "method": {"name": "r²SCAN, with Löwdin's projections of the states", "program": "our DFT code", "known_error": "In our tests on 61 crystals, our DFT code and VASP agreed within 0.05 eV on a centre and 1 point on a share nine times in ten, but another choice of orbitals often changes a share by 10 to 60% of itself, and typically moves a centre by 0.1 eV, or by 0.3 for an early metal's d and 0.7 for a metal's p."}, "notes": ["Our DFT code projects the states on free atoms' orbitals, made orthogonal by Löwdin's method, and our own script averages over energy, so counts and shares are approximate.", "A shell's centre is the mean energy of the middle 80% of its filled states, over all its element's atoms, and its marks are the means around their 10% and 90% points. Its count includes its share of the bonds, so a formally empty shell has one too.", "Energies are from the Fermi level, and states are counted down to −12 eV, or −17 for As 4s and As 4p. A shell may have gaps between its marks, so its centre is a mean and needn't be a level. Weight in a distant band can pull a mark far out, and the centre too.", "Densities of states are of both spins, and are converged to about 5%, except beside narrow peaks and in dips. Those at the Fermi level are averaged over about 0.1 eV, so beside a steep edge they take in its tail.", "The rest of the states lies in shells that aren't named, such as most elements' outer s, or in no orbital, as between the atoms. Most metals' empty p shells aren't projected on, so their neighbours' counts and shares take in part of that weight.", "The empty d shell of Ca is projected on for the shares, and not for the counts.", "The d shell of Ca is wide enough to take in part of the neighbours' states, so its weight at the Fermi level can be too high.", "The remaining notes are on the crystal's structure and ground state.", "r²SCAN puts the magnetic metals Cr, Fe and Co too low in energy beside many of their compounds, so one that has been made can seem unstable, most of all where that element is among its competing phases.", "r²SCAN can give a metal moments that are too large, or that the real one lacks, and can choose the wrong order."], "caution": "The crystal's structure or ground state is in some doubt; see the notes after the results.", "values": {"filled_shells": {"Co 3d": {"electrons_per_atom": 8.0, "centre_eV": -2.03, "lower_mark_eV": -4.2, "upper_mark_eV": -0.7}, "As 4s": {"electrons_per_atom": 1.7, "centre_eV": -11.84, "lower_mark_eV": -13.3, "upper_mark_eV": -7.5}, "As 4p": {"electrons_per_atom": 4.0, "centre_eV": -4.12, "lower_mark_eV": -6.3, "upper_mark_eV": -1.3}}, "states_at_the_fermi_level_per_eV_per_atom": 0.46, "mean_states_per_eV_per_atom_in_ranges_from_the_fermi_level": {"−1.5 to 0 eV": 1.1, "−0.3 to 0 eV": 0.5, "0 to 0.3 eV": 0.43, "0 to 1.5 eV": 0.51}, "shares_at_the_fermi_level_percent": {"Co 3d": 57, "As 4p": 24, "Ca 3d": 11, "As 4s": 2, "the rest": 7}, "states_at_the_fermi_level_per_eV_per_atom_of_its_element": {"Ca 3d": 0.25, "Co 3d": 0.65, "As 4s": 0.018, "As 4p": 0.27}}, "structure": {"origin_choice": 2, "cell": {"a": 4.098, "c": 9.597}, "sites": [["Ca", "2c", 0.25, 0.25, 0.257], ["Co", "2a", 0.75, 0.25, 0], ["Co", "2c", 0.25, 0.25, 0.6136], ["As", "2b", 0.75, 0.25, 0.5], ["As", "2c", 0.25, 0.25, 0.8587]], "relaxed_in": "r²SCAN", "starting_structure": "a calculated one from the Open Quantum Materials Database"}, "ground_state": {"method": "r²SCAN", "program": "our DFT code", "energy_above_hull_meV_per_atom": 63, "magnetic_order": "antiferromagnetic"}, "notes_on_the_results": {"notes": ["Within 1.5 eV of the Fermi level the density of states, per eV and atom and averaged over about 0.1 eV, is highest (2.63) at −1.45 eV. It stays above half of that from −1.63 to −1.27 eV, which reaches beyond those 1.5 eV. Within 1.5 eV of the Fermi level it is lowest (0.41) at +0.20 eV.", "The remaining notes are on the crystal's structure and ground state.", "Another structure of this formula, one from the Materials Project in space group I4/mmm, lies 62 meV per atom below the crystal.", "In its magnetic order, a distortion strains the crystal by up to 0.4%, which is averaged out in the structure that is given."]}, "run_times": {"this_property": ["Our DFT code, r²SCAN single point with density of states, 2 runs (20 atoms, 144 k-points, 924-point k-mesh for the density of states, spin-polarised): 2.7 to 3.8 min each on 16 vCPUs.", "Of these, the runs added for the analysis of the shells (methods run: r²SCAN) used 60 vCPU-minutes.", "Of these, the runs added for the analysis of the Fermi level (methods run: r²SCAN) used 44 vCPU-minutes.", "A calculation may also rest on runs that weren't added for it."]}}